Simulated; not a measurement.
{"material": "amorphous As₃₀Sb₁₅Ga₅Se₅₀", "family": "selector and phase-change alloys", "design": {"base": "Se", "second": "Ga", "second_percent": 5, "third": "Sb", "third_percent": 15, "fourth": "As", "fourth_percent": 30}, "nominal_atomic_percent": {"As": 30.0, "Ga": 5.0, "Sb": 15.0, "Se": 50.0}, "method": "One cell of this glass, which learned potentials quenched from the melt and DFT then relaxed. One cell's values scatter about the glass's. The melts were cooled under a load, which was chosen to bring six trial glasses near their measured densities. So fast a quench leaves more disorder than a real glass has, and the composition may really crystallise or unmix. VASP then calculated the cells in r²SCAN+rVV10 at one k-point, without spin. A cell counts as relaxed if no force is over 0.15 eV/Å. A learned potential proposes how the ions follow a strain or a field, and directions in which it slides are pinned. That can leave one cell's modulus a fifth too high. The moduli are Voigt's averages, an upper bound. Neighbours are counted within 0.4 Å of the sum of their covalent radii but not across four-membered rings, and their means are over the atoms. The mean bond length averages each kind of bond's median. The formation energy is from the elements' crystals and molecules, whose runs had their own cutoff and k-meshes, with no correction. The electrons' responses are plain r²SCAN's. The spectrum is of independent electrons on a finer mesh, with the empty bands raised by HSE06's shift. Tauc's line is fitted where α is 100,000 to 400,000 per cm. The index is at 1550 nm, from that spectrum alone. The index leaves out the defects' absorption, below the Tauc gap or under 0.25 eV in r²SCAN. A nearly gapless cell's index can be a fifth from the others'.", "check_against_measurements": {"summary": "Against measurements on chalcogenide films and glasses, this method's mean error, and its root-mean-square error in a change, were: density 3% low and 4% (32 cases, and 1 with no value); Young's modulus 14% low and 20% (32 cases); index 7% high and 11% (18 cases); dielectric constant κ 4% high and 24% (8 cases, and 2 with no value); Tauc gap 22% low and 29% (27 cases). Over amorphous materials of all sorts, they were 1% high and 2% for 50 bond lengths, and 1% high and 13% for 53 coordination numbers. Between like materials the Tauc gap did no better than predicting no change. There were too few cases to judge dielectric constant κ. No formation energy or thermal conductivity was compared.", "properties": {"density": {"bar": "met", "least_change_taken_as_resolved": "10%"}, "Young's modulus": {"bar": "missed, with an error in a change of 20%, against a bar of 13% and 44% for predicting no change", "least_change_taken_as_resolved": "22%"}, "refractive index": {"bar": "missed, with an error in a change of 11%, against a bar of 3.5% and 22% for predicting no change", "least_change_taken_as_resolved": "13%"}, "mean bond length": {"bar": "missed, with an error in a change of 2.7% among films, against a bar of 2% and 22% for predicting no change", "least_change_taken_as_resolved": "4%"}, "mean coordination number": {"bar": "missed, with an error in a change of 13% (15% among films), against a bar of 10% and 69% for predicting no change", "least_change_taken_as_resolved": "17%"}}, "failed": {"Tauc gap, between like materials": "an error in a change of 29%, against a bar of 9% and 24% for predicting no change"}}, "atoms_in_the_cell": {"As": 30, "Ga": 5, "Sb": 15, "Se": 50}, "density_g_per_cm3": 4.821, "youngs_modulus_gpa": 18.244, "mean_coordination": 2.62, "mean_bond_length_angstrom": 2.509, "formation_energy_ev_per_atom": -0.127, "bulk_modulus_gpa": 17.543, "shear_modulus_gpa": 6.876, "failures": [], "structure_from_the_learned_potential": {"cubic_cell_side_angstrom": 14.26, "positions_angstrom": {"As": [[10.845, 11.462, 8.323], [9.349, 13.295, 5.224], [10.902, 2.473, 1.949], [11.033, 6.7, 5.858], [1.52, 8.868, 3.944], [10.523, 5.635, 1.649], [3.88, 9.368, 4.467], [11.202, 12.714, 14.121], [11.824, 13.59, 7.445], [9.763, 7.85, 4.031], [0.294, 4.525, 12.433], [9.934, 7.461, 12.113], [13.954, 9.961, 0.932], [12.124, 4.31, 3.047], [8.502, 6.489, 8.645], [6.823, 6.407, 12.581], [11.208, 12.728, 2.339], [7.265, 1.659, 9.589], [8.233, 2.499, 2.259], [14.091, 3.273, 10.356], [12.422, 0.291, 9.676], [3.85, 11.511, 7.247], [2.88, 8.403, 13.314], [4.646, 9.563, 2.155], [8.38, 3.594, 0.026], [4.783, 9.874, 12.771], [7.505, 11.705, 5.839], [3.488, 12.445, 4.899], [10.691, 4.355, 5.068], [14.086, 13.045, 6.742]], "Ga": [[6.936, 11.77, 2.28], [12.562, 9.695, 5.597], [0.294, 11.162, 8.224], [10.845, 3.646, 8.516], [2.66, 12.172, 10.568]], "Sb": [[11.638, 2.948, 13.489], [2.935, 6.824, 11.082], [14.194, 5.427, 8.754], [11.493, 12.271, 10.821], [1.104, 0.998, 4.233], [5.161, 4.271, 3.2], [5.491, 1.831, 12.466], [8.198, 10.881, 12.315], [3.754, 11.896, 0.003], [3.872, 7.127, 1.222], [2.466, 4.852, 5.897], [5.77, 8.41, 7.379], [2.798, 2.151, 1.125], [3.24, 2.47, 8.47], [6.354, 0.846, 7.141]], "Se": [[5.846, 14.253, 10.69], [8.323, 7.737, 13.946], [7.015, 9.42, 2.568], [4.14, 10.234, 10.523], [3.015, 5.118, 8.501], [8.995, 13.002, 11.106], [8.614, 1.204, 5.853], [2.978, 13.35, 8.477], [0.467, 7.274, 10.576], [8.042, 1.571, 13.08], [11.725, 5.493, 9.809], [11.307, 7.799, 2.159], [1.691, 6.891, 2.552], [13.565, 12.224, 0.138], [8.836, 13.338, 2.778], [12.205, 3.232, 6.537], [4.662, 7.244, 5.225], [10.43, 10.067, 4.561], [14.207, 2.501, 13.775], [12.519, 9.741, 8.04], [2.709, 4.679, 12.593], [7.748, 4.449, 3.561], [4.877, 3.861, 5.746], [5.79, 3.425, 10.397], [3.373, 0.511, 5.342], [13.645, 11.715, 4.815], [6.153, 12.909, 0.357], [1.854, 14.169, 1.86], [3.064, 13.581, 12.463], [6.097, 6.425, 8.982], [10.073, 10.613, 14.186], [1.183, 2.701, 6.779], [0.317, 11.632, 10.526], [12.061, 0.637, 2.96], [2.085, 9.838, 7.312], [5.242, 1.883, 2.209], [8.72, 5.423, 11.452], [0.877, 9.688, 13.088], [11.873, 5.493, 13.938], [5.895, 12.838, 4.353], [1.562, 10.623, 2.295], [8.214, 8.066, 6.717], [13.253, 7.388, 5.306], [9.131, 9.155, 10.559], [7.015, 12.697, 7.927], [1.799, 1.831, 10.456], [6.221, 4.65, 14.158], [10.489, 1.677, 9.907], [8.609, 4.25, 7.747], [1.69, 3.36, 3.182]]}}, "structure_relaxed_by_dft": {"cubic_cell_side_angstrom": 14.233, "positions_angstrom": {"As": [[10.752, 11.108, 8.341], [9.467, 13.489, 5.107], [11.102, 2.232, 2.21], [11.207, 6.656, 5.795], [1.629, 8.984, 3.847], [10.675, 5.361, 1.814], [3.998, 9.528, 4.329], [11.287, 12.718, 14.103], [11.576, 13.262, 7.363], [9.837, 7.727, 3.95], [0.237, 4.566, 12.288], [9.92, 7.166, 12.242], [13.695, 10.227, 1.192], [12.381, 4.128, 3.192], [8.46, 6.474, 8.67], [6.676, 6.348, 12.628], [11.212, 12.585, 2.344], [7.237, 1.871, 9.531], [7.758, 2.487, 2.415], [13.925, 3.185, 10.276], [12.232, 0.105, 9.511], [3.871, 11.53, 7.26], [2.4, 8.565, 13.337], [4.714, 9.664, 2.001], [8.206, 3.552, 0.203], [4.419, 9.977, 12.816], [7.598, 11.869, 5.746], [3.593, 12.516, 4.861], [10.789, 4.298, 5.093], [13.937, 12.969, 6.793]], "Ga": [[6.991, 11.934, 2.176], [12.645, 9.624, 5.498], [0.307, 11.042, 8.231], [10.602, 3.442, 8.595], [2.63, 12.214, 10.53]], "Sb": [[11.849, 2.49, 13.829], [2.623, 7.105, 11.036], [13.848, 5.346, 8.679], [11.475, 12.008, 10.765], [1.18, 1.245, 4.176], [5.067, 4.476, 3.326], [5.446, 1.79, 12.407], [8.265, 10.619, 12.439], [3.745, 12.133, 0.064], [3.838, 7.277, 0.989], [2.521, 5.135, 5.99], [5.993, 8.601, 7.236], [2.687, 2.312, 0.873], [3.26, 2.61, 8.452], [6.412, 1.01, 7.062]], "Se": [[5.881, 0.077, 10.538], [8.281, 7.506, 14.036], [7.078, 9.574, 2.435], [4.387, 10.515, 10.559], [2.818, 5.227, 8.592], [8.966, 12.707, 11.132], [8.692, 1.388, 5.756], [2.869, 13.361, 8.402], [0.11, 7.215, 10.562], [8.015, 1.643, 13.012], [11.538, 5.216, 9.986], [11.382, 7.605, 2.07], [1.896, 6.917, 2.612], [13.65, 12.244, 14.089], [8.923, 13.459, 2.559], [12.138, 3.154, 6.73], [4.819, 7.439, 5.115], [10.493, 9.955, 4.464], [0.274, 2.398, 13.563], [12.553, 9.532, 7.961], [2.649, 4.787, 12.297], [7.664, 4.596, 3.565], [4.937, 4.142, 5.887], [5.589, 3.539, 10.39], [3.333, 0.561, 5.427], [13.788, 11.648, 4.796], [6.203, 13.024, 0.212], [1.97, 0.084, 1.807], [2.901, 13.685, 12.436], [6.049, 6.648, 8.922], [10.233, 10.554, 0.009], [1.238, 2.93, 6.579], [0.456, 11.223, 10.598], [12.282, 0.364, 3.146], [2.153, 9.808, 7.216], [5.324, 2.013, 2.455], [8.51, 5.306, 11.447], [0.029, 8.585, 13.766], [11.78, 5.073, 13.929], [5.989, 13.026, 4.271], [1.654, 10.673, 2.08], [8.438, 8.078, 6.742], [13.409, 7.343, 5.107], [9.3, 8.946, 10.692], [7.113, 12.858, 7.843], [1.718, 1.822, 10.302], [6.047, 4.546, 14.149], [10.264, 1.416, 9.899], [8.468, 4.233, 7.721], [1.978, 3.522, 3.08]]}}, "run_times": ["melt and quench on a learned NEP in LAMMPS, and an anneal on PET-MAD-S 1.6, 6 runs (100 atoms): 1,167 to 1,212 s each on 4 vCPUs (AMD EPYC).", "r²SCAN+rVV10 relaxation in VASP, 6 runs (100 atoms): 460 to 1,207 s each on 16 vCPUs (AMD EPYC, Intel Xeon).", "r²SCAN response to a field in VASP, with no result, 2 runs: 85 to 99 s each on 16 vCPUs (AMD EPYC, Intel Xeon).", "r²SCAN+rVV10 elastic constants in VASP, 6 runs (100 atoms): 571 to 1,431 s each on 16 vCPUs (AMD EPYC, Intel Xeon).", "HSE06 levels in VASP, 4 runs (100 atoms): 156 to 250 s each on 16 vCPUs (AMD EPYC, Intel Xeon).", "r²SCAN optical spectrum in VASP, 4 runs (100 atoms): 407 to 875 s each on 16 vCPUs (AMD EPYC, Intel Xeon).", "r²SCAN response to a field in VASP, 2 runs (100 atoms): 2,975 to 4,201 s each on 16 vCPUs (AMD EPYC).", "r²SCAN+rVV10 force constants in VASP (100 atoms): 684 s on 16 vCPUs (AMD EPYC)."]}